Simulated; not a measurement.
{"formula": "MnPt3Ga", "space_group": "C2/c", "property": "Bader charges", "method": {"name": "r²SCAN, with Bader's analysis of the density", "program": "our DFT code", "known_error": "In our tests on over 100 crystals, our DFT code's and VASP's mean charges of an element differed by 0.01 e in the median, and by about 0.3 e at most, in perchlorates, where our DFT code's match a calculation with all the electrons."}, "notes": ["Sites are numbered by element in the order of the structure's list, and are given only where an element's atoms differ by 0.05 e or more.", "A Bader charge is not an oxidation state: in a salt it's usually smaller, and in an alloy it also counts how the atoms share the space.", "Our own script averages the atoms' charges, and gives any maximum of the density on a bond between two like atoms of a non-metal or metalloid to those atoms.", "Electrons between the atoms, as in an electride, count as an atom's unless the density has a maximum there.", "The values leave out spin–orbit coupling.", "The remaining notes are on the crystal's structure and ground state.", "A non-collinear magnetic order, of which none was calculated, may be lower.", "r²SCAN can give a metal moments that are too large, or that the real one lacks, and can choose the wrong order."], "caution": "The crystal's structure or ground state is in some doubt; see the notes after the results.", "structure": {"cell": {"a": 4.52, "b": 14.922, "c": 4.524, "beta": 102.95}, "sites": [["Mn", "4e", 0, 0.1487, 0.25], ["Pt", "4e", 0, 0.5601, 0.25], ["Pt", "4e", 0, 0.7502, 0.25], ["Pt", "4e", 0, 0.941, 0.25], ["Ga", "4e", 0, 0.3539, 0.25]], "relaxed_in": "r²SCAN", "starting_structure": "a calculated one from the Alexandria database"}, "values": {"mean_charges_e": {"Mn": 1.05, "Pt": -0.63, "Ga": 0.84}, "charges_of_unlike_sites_e": {"Pt1": -0.55, "Pt2": -0.78, "Pt3": -0.56}, "mean_basin_volumes_Å3": {"Mn": 9.7, "Pt": 18.0, "Ga": 10.7}}, "ground_state": {"method": "r²SCAN", "program": "our DFT code", "energy_above_hull_meV_per_atom": 69, "magnetic_order": "antiferromagnetic"}, "notes_on_the_results": {"notes": ["The remaining notes are on the crystal's structure and ground state.", "In its magnetic order, a distortion strains the crystal by up to 0.5% and shifts atoms by up to 0.01 Å, which is averaged out in the structure that is given."]}, "run_times": {"this_property": ["Our DFT code, r²SCAN single point with Bader charges (20 atoms, 315 k-points, spin-polarised): 4.0 min on 16 vCPUs (Intel Xeon)."]}}